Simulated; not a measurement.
{"conductor": "TaN (WC type)", "space_group": "P-6m2 (187)", "shape": "a free-standing (0001) film with both faces ending in Ta", "atoms_in_the_bare_cut's_repeat": "Ta18N17", "nominal_thickness_nm_at_r²SCAN's_lattice": 5.05, "series": ["The (0001) films of TaN (WC type) with both faces ending in Ta"], "about": "The ballistic conductance counts the channels that are open along the current, with the atoms at rest. It's the most that this perfect periodic structure could pass, with ideal contacts, and isn't a resistivity: a real line conducts far less once it's longer than a mean free path, and roughness can scatter its surface's states most.", "method": "Plane-wave PAW DFT in VASP, in r²SCAN, PBEsol, RPBE and PBEsol+SOC, at 450 eV, with the datasets N and Ta_pv, about 15 Å of vacuum and no dipole correction. The structure is r²SCAN's, and in PBEsol and RPBE it's scaled evenly to that method's own bulk volume, without being relaxed again. PBEsol+SOC adds spin–orbit coupling to PBEsol's converged potential, without further self-consistency. The self-consistent run, which gives the work function, has a Gaussian smearing of 0.06 eV, and k-points that span 60 Å or more. In its fixed potential we took the bands and their slopes at 154 k-points in r²SCAN. Our own script then continued each level linearly across its cell of that mesh, found the chemical potential at 300 K, and averaged the number of open channels over the electrons' energies. The bulk's values are calculated likewise, along the same direction. The nominal thickness is that of a layer that holds the conductor's atoms at the bulk's mean volume for an atom. The excess energy is at 0 K, over as much of the bulk crystal as its atoms make, with the rest as Ta metal. That is a lower bound, as the conductor may form a richer compound before it can stand beside that element. 1 fΩ m² is 10⁻¹⁵ Ω m², and one quantum is 77.5 µS.", "structure_found_by": "It's a flat cut through the crystal. It keeps r²SCAN's bulk lattice along its plane, in the shortest repeat. PBEsol relaxed all its atoms, both as cut and from a shaken start with no symmetry. The shaken one ended no lower, to within 10 meV, so r²SCAN then relaxed the other. Longer repeats and other packings weren't searched, so it needn't be the lowest form, and a real film might reconstruct or break up. r²SCAN's relaxation has 0.1 eV of smearing, and k-points that span 40 Å or more. With those it also tried a start with parallel moments and one with mixed signs. The cell is 0.016 eV lower with moments, so it was relaxed again with them. r²SCAN's final run at that structure had a largest moment of 0.08 μB and a conductance along [11-20] of 0.154 per fΩ m². It started from the relaxation's moments on the atoms, which needn't restart the relaxation's state. Another start ended 4 meV lower, with a largest moment of 0.21 μB and a conductance along [11-20] of 0.124 per fΩ m². We then relaxed it once more, from that other start, with the final run's settings, and with each stage taking the last one's density. It then lay 4 meV below the first of those two states. The results are all at this last structure, where the other methods start from its moments, and take a start from larger ones only if it ends over 3 meV lower. Another magnetic order may be lower still.", "tests": "Our sums gave free electrons' exact conductance within 1% in one, two and three dimensions, but they can miscount at a node or a small gap, usually upwards, unless the mesh there is very fine. Several metals' bulk conductances are within about 1% of those that a second code, our DFT code, gave by another method, and CoSi's and CuAl2's within 3%. A finer mesh moved most tested bulks' by at most about 1%. In seven films, of Cu, Ru, Mo, NiAl, MoP, CoSi and NbAs, a cutoff of 600 eV, 5 Å more vacuum, denser k-points or a finer mesh for the bands moved r²SCAN's conductance by at most 1.1%, its excess energy by 0.4% and its work function by 0.03 eV (0.7%). ", "lab_check": "The conductance hasn't been checked against measurements. The work functions missed our check, on 24 clean faces of ten elements, in films of 1.5 nm or more, against Derry, Kern and Worth's recommended values (as arXiv:1902.07811 quotes them). On average r²SCAN's were 0.28 eV (5.9%) off, PBEsol's 0.20 eV (4.2%) and RPBE's 0.41 eV (8.7%), mostly too low, where our mark was 5%. Their changes between faces were 38 to 43% off, against a mark of 35%, though about 89% had the right sign.", "doubts": ["Some of these results are doubtful; see the notes after them."], "results": {"r²SCAN": {"ballistic_conductance_along": {"[11-20]": {"in_quanta_of_2e2_over_h_per_nm_of_width": 8.06, "per_area_of_the_cross_section_per_fOhm_m2": 0.124, "the_bulk's_per_fOhm_m2": 0.0358, "over_the_bulk's": 3.46, "quanta_with_the_chemical_potential_shifted_by_eV": {"-0.2": 12.6, "-0.1": 10.0, "+0.1": 7.36, "+0.2": 7.25}, "percent_in_the_up_spin": 24, "conductivity_over_the_bulk's_if_all_states_had_one_lifetime": 3.49}, "[1-100]": {"in_quanta_of_2e2_over_h_per_nm_of_width": 7.9, "per_area_of_the_cross_section_per_fOhm_m2": 0.121, "the_bulk's_per_fOhm_m2": 0.0358, "over_the_bulk's": 3.39, "quanta_with_the_chemical_potential_shifted_by_eV": {"-0.2": 12.6, "-0.1": 9.97, "+0.1": 7.32, "+0.2": 7.25}, "percent_in_the_up_spin": 24, "conductivity_over_the_bulk's_if_all_states_had_one_lifetime": 3.49}}, "density_of_states_at_the_chemical_potential_per_eV_and_atom_of_the_conductor": 0.0899, "the_bulk's_density_of_states": 0.0277, "work_function_eV": 5.14, "excess_energy_eV_per_atom": 0.089, "excess_energy_per_nominal_surface_J_m2": 3.34, "moments_in_the_atoms'_spheres_muB": {"least": 0.0, "most": 0.21, "sum": 0.44}}, "PBEsol": {"lengths_scaled_by": 0.9952, "ballistic_conductance_along": {"[11-20]": {"in_quanta_of_2e2_over_h_per_nm_of_width": 10.6, "per_area_of_the_cross_section_per_fOhm_m2": 0.164, "the_bulk's_per_fOhm_m2": 0.0464, "over_the_bulk's": 3.53, "quanta_with_the_chemical_potential_shifted_by_eV": {"-0.2": 13.7, "-0.1": 12.3, "+0.1": 9.32, "+0.2": 8.6}, "conductivity_over_the_bulk's_if_all_states_had_one_lifetime": 3.27}, "[1-100]": {"in_quanta_of_2e2_over_h_per_nm_of_width": 10.6, "per_area_of_the_cross_section_per_fOhm_m2": 0.163, "the_bulk's_per_fOhm_m2": 0.0464, "over_the_bulk's": 3.52, "quanta_with_the_chemical_potential_shifted_by_eV": {"-0.2": 13.6, "-0.1": 12.2, "+0.1": 9.34, "+0.2": 8.63}, "conductivity_over_the_bulk's_if_all_states_had_one_lifetime": 3.27}}, "density_of_states_at_the_chemical_potential_per_eV_and_atom_of_the_conductor": 0.108, "the_bulk's_density_of_states": 0.0345, "work_function_eV": 5.28, "excess_energy_eV_per_atom": 0.09, "excess_energy_per_nominal_surface_J_m2": 3.41, "moments_in_the_atoms'_spheres_muB": "none"}, "RPBE": {"lengths_scaled_by": 1.0087, "ballistic_conductance_along": {"[11-20]": {"in_quanta_of_2e2_over_h_per_nm_of_width": 10.5, "per_area_of_the_cross_section_per_fOhm_m2": 0.159, "the_bulk's_per_fOhm_m2": 0.0413, "over_the_bulk's": 3.85, "quanta_with_the_chemical_potential_shifted_by_eV": {"-0.2": 14.6, "-0.1": 12.6, "+0.1": 8.97, "+0.2": 8.11}, "conductivity_over_the_bulk's_if_all_states_had_one_lifetime": 3.45}, "[1-100]": {"in_quanta_of_2e2_over_h_per_nm_of_width": 10.4, "per_area_of_the_cross_section_per_fOhm_m2": 0.159, "the_bulk's_per_fOhm_m2": 0.0413, "over_the_bulk's": 3.84, "quanta_with_the_chemical_potential_shifted_by_eV": {"-0.2": 14.5, "-0.1": 12.6, "+0.1": 9.04, "+0.2": 8.18}, "conductivity_over_the_bulk's_if_all_states_had_one_lifetime": 3.45}}, "density_of_states_at_the_chemical_potential_per_eV_and_atom_of_the_conductor": 0.12, "the_bulk's_density_of_states": 0.034, "work_function_eV": 4.96, "excess_energy_eV_per_atom": 0.08, "excess_energy_per_nominal_surface_J_m2": 2.95, "moments_in_the_atoms'_spheres_muB": "none"}, "PBEsol+SOC": {"lengths_scaled_by": 0.9952, "ballistic_conductance_along": {"[11-20]": {"in_quanta_of_2e2_over_h_per_nm_of_width": 9.05, "per_area_of_the_cross_section_per_fOhm_m2": 0.14, "the_bulk's_per_fOhm_m2": 0.019, "over_the_bulk's": 7.35, "quanta_with_the_chemical_potential_shifted_by_eV": {"-0.2": 12.2, "-0.1": 10.6, "+0.1": 7.49, "+0.2": 7.22}, "conductivity_over_the_bulk's_if_all_states_had_one_lifetime": 7.1}, "[1-100]": {"in_quanta_of_2e2_over_h_per_nm_of_width": 8.95, "per_area_of_the_cross_section_per_fOhm_m2": 0.138, "the_bulk's_per_fOhm_m2": 0.019, "over_the_bulk's": 7.28, "quanta_with_the_chemical_potential_shifted_by_eV": {"-0.2": 12.1, "-0.1": 10.5, "+0.1": 7.47, "+0.2": 7.26}, "conductivity_over_the_bulk's_if_all_states_had_one_lifetime": 7.1}}, "density_of_states_at_the_chemical_potential_per_eV_and_atom_of_the_conductor": 0.0939, "the_bulk's_density_of_states": 0.0251}}, "agreement_on_the_conductance_per_area": {"[11-20]": {"range_across_methods_as_percent_of_their_mean": 27, "it_is": "above the bulk's in every method"}, "[1-100]": {"range_across_methods_as_percent_of_their_mean": 29, "it_is": "above the bulk's in every method"}}, "inside_the_film": {"about": "In r²SCAN. The shares of the conductance along [11-20] weigh each state by its projections on the atoms' spheres, which favour d orbitals.", "layers": 35, "spacings_of_the_top_layers_in_the_bulk_and_here_A": [[1.443, 1.47], [1.443, 1.416], [1.443, 1.452]], "percent_of_the_conductance_by_layer_from_the_top": [["Ta", 33.7], ["N", 1.0], ["Ta", 3.4], ["N", 0.2], ["Ta", 1.9], ["N", 0.2], ["Ta", 1.5], ["N", 0.1], ["Ta", 1.2], ["N", 0.1], ["Ta", 1.5], ["N", 0.1], ["Ta", 1.4], ["N", 0.1], ["Ta", 1.5], ["N", 0.1], ["Ta", 1.5], ["N", 0.1], ["Ta", 1.5], ["N", 0.1], ["Ta", 1.5], ["N", 0.1], ["Ta", 1.4], ["N", 0.1], ["Ta", 1.5], ["N", 0.1], ["Ta", 1.2], ["N", 0.1], ["Ta", 1.6], ["N", 0.2], ["Ta", 2.0], ["N", 0.2], ["Ta", 3.4], ["N", 1.1], ["Ta", 34.1]], "surface_states": {"about": "States with over three quarters of their weight within 5 Å of the outermost atoms. We haven't tested which of them are topological.", "percent_of_the_conductance": 78, "percent_of_the_atoms_that_lie_there": 23}}, "structure_in_r²SCAN": {"repeat_A": [[2.9372, 0.0, 0.0], [1.4686, 2.5437, 0.0]], "currents'_directions": {"[11-20]": [1.0, 0.0, 0.0], "[1-100]": [0.0, -1.0, 0.0]}, "atoms_A": [["Ta", 0.0, 0.0, 7.489], ["N", 2.937, 1.696, 8.959], ["Ta", 0.0, 0.0, 10.375], ["N", 2.937, 1.696, 11.827], ["Ta", 0.0, 0.0, 13.27], ["N", 2.937, 1.696, 14.718], ["Ta", 0.0, 0.0, 16.16], ["N", 2.937, 1.696, 17.607], ["Ta", 0.0, 0.0, 19.051], ["N", 2.937, 1.696, 20.497], ["Ta", 0.0, 0.0, 21.94], ["N", 2.937, 1.696, 23.385], ["Ta", 0.0, 0.0, 24.829], ["N", 2.937, 1.696, 26.273], ["Ta", 0.0, 0.0, 27.717], ["N", 2.937, 1.696, 29.162], ["Ta", 0.0, 0.0, 30.606], ["N", 2.937, 1.696, 32.05], ["Ta", 0.0, 0.0, 33.494], ["N", 2.937, 1.696, 34.938], ["Ta", 0.0, 0.0, 36.383], ["N", 2.937, 1.696, 37.827], ["Ta", 0.0, 0.0, 39.271], ["N", 2.937, 1.696, 40.715], ["Ta", 0.0, 0.0, 42.16], ["N", 2.937, 1.696, 43.603], ["Ta", 0.0, 0.0, 45.049], ["N", 2.937, 1.696, 46.493], ["Ta", 0.0, 0.0, 47.94], ["N", 2.937, 1.696, 49.382], ["Ta", 0.0, 0.0, 50.83], ["N", 2.937, 1.696, 52.273], ["Ta", 0.0, 0.0, 53.725], ["N", 2.937, 1.696, 55.141], ["Ta", 0.0, 0.0, 56.611]], "their_moments_muB": [0.21, 0.01, 0.0, 0.0, 0.0, 0.0, 0.0, 0.0, 0.0, 0.0, 0.0, 0.0, 0.0, 0.0, 0.0, 0.0, 0.0, 0.0, 0.0, 0.0, 0.0, 0.0, 0.0, 0.0, 0.0, 0.0, 0.0, 0.0, 0.0, 0.0, 0.0, 0.0, 0.0, 0.01, 0.21]}, "notes_on_the_results": {"doubts": ["It has moments in r²SCAN, unlike the bulk in these runs. r²SCAN tends to overestimate a metal's moments, so they may be too large or spurious.", "The methods differ by over half on the largest moment, which is part of their spread.", "In r²SCAN two starts ended in different states of the spins, and this is the lowest that we found."]}, "run_times": ["r²SCAN relaxation of a bulk crystal, in VASP, 4 runs (1 to 2 atoms): 11 to 44 s each on 16 vCPUs (AMD EPYC, Intel Xeon).", "r²SCAN bands of a bulk crystal, in VASP (2 atoms): 494 s on 16 vCPUs (AMD EPYC).", "PBEsol relaxation of a bulk crystal, in VASP, 4 runs (1 to 2 atoms): 5 to 15 s each on 16 vCPUs (AMD EPYC, Intel Xeon).", "PBEsol bands of a bulk crystal, in VASP (2 atoms): 133 s on 16 vCPUs (Intel Xeon).", "RPBE relaxation of a bulk crystal, in VASP, 4 runs (1 to 2 atoms): 8 to 30 s each on 16 vCPUs (AMD EPYC).", "RPBE bands of a bulk crystal, in VASP (2 atoms): 160 s on 16 vCPUs (AMD EPYC).", "PBEsol bands with spin–orbit coupling of a bulk crystal, in VASP (2 atoms): 772 s on 16 vCPUs (AMD EPYC).", "PBEsol relaxation of a film, in VASP, 2 runs (35 atoms): 2,601 to 9,287 s each on 32 vCPUs (AMD EPYC).", "r²SCAN relaxation of a film, in VASP, 2 runs (35 atoms): 6,729 to 6,906 s each on 32 vCPUs (AMD EPYC).", "r²SCAN single point of a film, in VASP, 3 runs (35 atoms): 2,387 to 27,988 s each on 32 vCPUs (AMD EPYC, Intel Xeon).", "r²SCAN bands of a film, in VASP, 2 runs (35 atoms): 12,313 to 27,940 s each on 32 vCPUs (AMD EPYC, Intel Xeon).", "r²SCAN single point of a bulk crystal, in VASP, 2 runs (1 to 2 atoms): 32 to 65 s each on 16 vCPUs (Intel Xeon).", "PBEsol bands of a film, in VASP, 2 runs (35 atoms): 12,175 to 14,979 s each on 32 vCPUs (AMD EPYC, Intel Xeon).", "PBEsol single point of a film, in VASP, 2 runs (35 atoms): 2,522 to 2,864 s each on 32 vCPUs (AMD EPYC, Intel Xeon).", "PBEsol single point of a bulk crystal, in VASP, 2 runs (1 to 2 atoms): 11 to 13 s each on 16 vCPUs (AMD EPYC).", "RPBE bands of a film, in VASP, 2 runs (35 atoms): 4,290 to 11,807 s each on 32 vCPUs (AMD EPYC).", "RPBE single point of a film, in VASP, 2 runs (35 atoms): 1,463 to 2,100 s each on 32 vCPUs (AMD EPYC).", "RPBE single point of a bulk crystal, in VASP, 2 runs (1 to 2 atoms): 8 to 24 s each on 16 vCPUs (AMD EPYC).", "PBEsol bands with spin–orbit coupling of a film, in VASP, 2 runs (35 atoms): 17,212 to 46,268 s each on 32 vCPUs (AMD EPYC, Intel Xeon).", "relaxation and then bands in VASP, with no result as it passed its time limit: 43,204 s on 32 vCPUs (Intel Xeon).", "r²SCAN relaxation and then bands of a film, in VASP (35 atoms): 31,562 s on 32 vCPUs (Intel Xeon)."]}